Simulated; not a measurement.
{"material": "amorphous SiO₂/largely crystalline HfO₂ with an oxide layer of 75% Lu and 25% Pm", "family": "dipole layers between amorphous silica and largely crystalline hafnia", "design": {"dopant": "Pm", "codopant": "Lu", "share": 75}, "added_cations_1e14_per_cm2": {"Lu": 5.44, "Pm": 1.81}, "method": "Learned potentials made this structure. NEP89 quenched the two films, and PET-MAD relaxed them, and then, with every mass set to 25 u, melted the middle of the stack at 5000 K, held it at 3200 K for 4.5 ps, cooled it to 1400 K in 9 ps and then to 100 K, and relaxed it. r²SCAN in our DFT code at 500 eV (PAW, Γ point, dipole correction) then relaxed it for up to 12 steps, towards 0.12 eV/Å. Atoms tagged 0 stayed where the potentials put them, and those tagged 2 moved as one body. The undoped stacks' and crystalline oxides' values were calculated beforehand in our DFT code, with the same PAW files. A threshold shift is the vacuum step of a blank, which is the same stack with a layer of HfO₂, less this stack's. The learned potential is poor for open 4f shells, so it melted La in place of Pm, and only the DFT relaxation tells the two apart. There Pm is trivalent, with its 4f electrons held in the core, so their levels are left out of the gap.", "check_against_measurements": "This method missed its check: for six elements, differences between mean shifts were 0.32 V off, where 0.25 was allowed and predicting no change gives 0.44. That supports a large change's direction, and not its size. The other quantities are unchecked. No measured shift was compared for Lu. No measured shift was compared for Pm.", "limits": "There is no silicon channel, gate metal or fixed charge, and the layer was put at the interface by hand. The potentials have no explicit long-range electrostatics. PET-MAD's energies favour large dipoles more than r²SCAN's do, so it probably exaggerates differences between layers. The slab's free faces can set its gap. The melt's height is fixed by an assumed volume for each oxide, which the added thickness mostly repeats.", "note": "This is one small glass. Its step scatters from glass to glass by 0.6 to 1.2 V, depending on the layer, so only the mean of many is a prediction. A state's shares are as our DFT code divides it among the atoms, and another division would give other shares.", "caution": "Some of these results are doubtful; see the notes after them.", "zero_of_the_shifts": "The blank only adds HfO₂ to HfO₂, which should shift nothing, yet its vacuum step lies 0.26 ± 0.05 V from that of the stack with no layer, for an unknown cause. So the zero of these shifts is unsure by about that much, and those from the blank were mostly more negative than the measured ones.", "threshold_shift_of_all_cells_V": {"mean": -0.288, "standard_error": 0.068, "cells": 128, "mean_from_the_stack_with_no_layer": -0.024}, "r2SCAN": {"vacuum_step_hafnia_less_silica_eV": -1.67, "slab_gap_eV": 3.547, "highest_filled_state_shares": {"O": 0.94, "Si": 0.04, "Hf": 0.0, "Lu": 0.0, "Pm": 0.01}, "lowest_empty_state_shares": {"O": 0.41, "Si": 0.0, "Hf": 0.59, "Lu": 0.0, "Pm": 0.0}, "threshold_shift_V": 0.704, "largest_force_left_eV_per_angstrom": 0.12, "dopants": {"Lu": {"effective_coordination_number": 4.74, "oxygen_bond_angstrom": 2.187, "share_of_its_oxygens_on_Si": 0.71, "share_of_its_oxygens_on_Hf": 0.33}, "Pm": {"effective_coordination_number": 6.16, "oxygen_bond_angstrom": 2.427, "share_of_its_oxygens_on_Si": 0.69, "share_of_its_oxygens_on_Hf": 0.23}}, "Si_O_Si_bridges": 35, "oxygens_on_one_Si": 27, "O_O_bonds": 0}, "HSE06_on_that_structure": {"vacuum_step_hafnia_less_silica_eV": -1.814, "slab_gap_eV": 4.601}, "structure_from_the_learned_potentials": {"cell_angstrom": [10.5, 10.5, 29.0], "elements": "O Si Si Si O O O Si O O O O O O O Si O O Si Si O O Si O O Si O O Si O Si O Si O Si O O O Si O O O O O Si Si O O O Si O O O O Si O O Si O O O O O Si O Si O Si Si Si O O O O Hf O O O Hf Hf O Hf O Hf Hf O O Hf O O O O Hf O O O O Hf Hf O O O Hf O O Hf O O O O Hf O Hf Hf O O Hf Hf Hf O O O O O O O O O Hf O O Hf Hf Hf Hf O O O O Hf O O O O Lu Lu Lu Pm Pm O O Lu O O Lu O O O O O O O Lu O", "tags": "00010101100101010011101101110001011110000001000010010101011110101100010112121211111222221212111212222222112122211212121121221211112122121122211111111111111111111111", "positions_angstrom": [[7.743, 0.365, 5.481], [9.655, 6.299, 8.099], [7.18, 1.645, 6.356], [5.345, 6.668, 13.332], [1.966, 5.513, 5.683], [2.835, 3.946, 9.606], [10.245, 7.582, 7.314], [1.76, 8.995, 10.113], [8.606, 0.223, 12.442], [6.762, 8.245, 5.286], [7.498, 1.3, 7.934], [9.785, 1.85, 10.157], [8.402, 5.485, 7.449], [8.821, 8.0, 11.717], [0.429, 5.288, 8.021], [8.322, 0.605, 14.002], [3.124, 0.401, 6.707], [3.268, 7.054, 7.445], [8.538, 6.769, 17.466], [9.651, 4.585, 12.563], [5.815, 5.303, 12.634], [9.973, 4.476, 5.729], [4.012, 7.24, 10.923], [3.178, 8.603, 10.78], [5.882, 6.712, 7.274], [0.928, 6.379, 16.517], [5.202, 7.72, 11.978], [7.16, 10.246, 10.091], [1.796, 0.036, 7.577], [5.55, 1.588, 6.156], [4.544, 6.226, 8.032], [10.385, 5.928, 11.937], [3.195, 3.532, 8.124], [9.155, 6.574, 9.594], [1.621, 2.5, 12.744], [1.413, 5.479, 15.243], [9.286, 0.025, 15.205], [1.057, 1.199, 8.472], [6.973, 10.341, 8.483], [4.412, 6.795, 5.147], [4.245, 4.676, 7.649], [9.366, 8.758, 5.295], [4.045, 2.17, 8.232], [2.962, 2.144, 19.065], [7.913, 9.271, 5.875], [8.308, 4.665, 6.052], [7.144, 5.593, 5.248], [2.264, 9.379, 8.622], [3.188, 6.068, 11.626], [2.872, 6.86, 5.867], [5.365, 10.351, 8.125], [4.715, 6.59, 9.604], [7.734, 9.245, 7.524], [5.211, 0.519, 19.812], [6.051, 6.814, 5.662], [0.957, 10.255, 10.696], [7.751, 3.126, 6.026], [9.885, 7.144, 10.921], [0.775, 7.74, 10.338], [1.495, 5.603, 17.82], [4.917, 4.288, 17.898], [1.903, 3.441, 7.111], [8.536, 3.854, 11.701], [0.908, 4.65, 6.588], [0.512, 3.738, 12.94], [5.518, 0.391, 18.111], [0.64, 10.018, 6.606], [0.274, 8.526, 6.115], [4.538, 0.976, 7.274], [0.736, 1.271, 10.093], [1.712, 7.989, 5.477], [8.344, 2.186, 14.098], [9.79, 6.216, 16.571], [2.068, 5.83, 22.032], [4.956, 6.081, 19.124], [10.041, 2.334, 21.825], [0.279, 1.901, 17.666], [2.069, 9.33, 22.035], [4.641, 2.899, 19.607], [8.031, 5.64, 20.016], [6.918, 10.234, 14.13], [6.766, 3.677, 17.163], [7.446, 5.532, 17.864], [3.535, 9.329, 23.432], [6.199, 0.586, 22.33], [7.314, 2.337, 22.033], [4.787, 5.835, 21.848], [6.199, 7.584, 22.331], [8.693, 1.134, 19.267], [4.83, 0.583, 23.805], [0.727, 0.641, 20.255], [7.645, 4.086, 23.849], [6.448, 8.902, 15.571], [1.519, 7.861, 16.403], [5.983, 2.068, 18.182], [7.312, 9.335, 22.035], [2.998, 3.228, 13.117], [3.535, 2.328, 23.432], [8.792, 2.334, 23.413], [10.084, 7.584, 23.78], [7.643, 0.587, 23.848], [10.04, 5.833, 21.825], [3.534, 5.829, 23.43], [4.786, 9.334, 21.849], [6.54, 7.55, 14.02], [2.35, 1.571, 17.274], [2.387, 7.578, 23.849], [2.258, 9.521, 18.826], [2.387, 4.079, 23.848], [4.83, 7.58, 23.806], [0.955, 0.579, 22.313], [1.712, 2.066, 11.173], [0.301, 9.332, 19.536], [0.955, 4.079, 22.31], [9.919, 9.569, 17.851], [2.386, 0.578, 23.853], [8.818, 0.671, 17.396], [8.792, 5.833, 23.413], [10.167, 2.436, 19.649], [2.476, 3.154, 16.194], [10.085, 4.081, 23.781], [8.423, 2.64, 16.709], [10.082, 0.584, 23.781], [4.83, 4.082, 23.806], [0.94, 4.078, 20.238], [4.788, 2.336, 21.849], [4.171, 0.549, 17.182], [3.584, 4.705, 19.878], [3.888, 9.262, 19.952], [0.923, 7.526, 20.231], [2.069, 2.328, 22.035], [1.897, 5.749, 19.735], [0.954, 7.58, 22.311], [8.79, 9.333, 23.413], [3.264, 8.87, 16.904], [7.314, 5.834, 22.034], [6.238, 4.35, 20.172], [8.883, 3.957, 19.587], [7.645, 7.584, 23.847], [6.199, 4.085, 22.331], [10.04, 9.334, 21.825], [6.176, 2.539, 11.928], [9.052, 7.066, 18.982], [6.403, 7.126, 20.123], [0.812, 9.893, 14.544], [7.976, 1.772, 11.05], [7.021, 3.78, 13.481], [10.386, 3.34, 15.416], [4.259, 3.782, 11.32], [4.021, 6.334, 14.234], [3.534, 7.309, 19.946], [7.17, 9.069, 12.05], [1.043, 1.404, 13.785], [6.847, 10.434, 17.159], [1.902, 6.378, 13.302], [9.0, 4.817, 14.032], [7.696, 7.836, 16.664], [5.926, 4.054, 15.442], [1.321, 8.268, 13.455], [4.959, 9.106, 18.307], [4.544, 8.884, 15.453], [2.019, 10.377, 16.145], [3.811, 4.926, 16.043], [4.102, 6.726, 17.338]]}, "structure_after_r2SCAN": {"cell_angstrom": [10.5, 10.5, 29.0], "elements": "O Si Si Si O O O Si O O O O O O O Si O O Si Si O O Si O O Si O O Si O Si O Si O Si O O O Si O O O O O Si Si O O O Si O O O O Si O O Si O O O O O Si O Si O Si Si Si O O O O Hf O O O Hf Hf O Hf O Hf Hf O O Hf O O O O Hf O O O O Hf Hf O O O Hf O O Hf O O O O Hf O Hf Hf O O Hf Hf Hf O O O O O O O O O Hf O O Hf Hf Hf Hf O O O O Hf O O O O Lu Lu Lu Pm Pm O O Lu O O Lu O O O O O O O Lu O", "tags": "00010101100101010011101101110001011110000001000010010101011110101100010112121211111222221212111212222222112122211212121121221211112122121122211111111111111111111111", "positions_angstrom": [[7.743, 0.365, 5.481], [9.655, 6.299, 8.099], [7.18, 1.645, 6.356], [5.322, 6.678, 13.297], [1.966, 5.513, 5.683], [2.845, 3.941, 9.61], [10.245, 7.582, 7.314], [1.748, 9.001, 10.108], [8.569, 0.262, 12.361], [6.762, 8.245, 5.286], [7.498, 1.3, 7.934], [9.804, 1.89, 10.163], [8.402, 5.485, 7.449], [8.831, 8.013, 11.709], [0.429, 5.288, 8.021], [8.295, 0.618, 13.924], [3.124, 0.401, 6.707], [3.268, 7.054, 7.445], [8.491, 6.759, 17.393], [9.642, 4.59, 12.533], [5.77, 5.312, 12.578], [9.973, 4.476, 5.729], [3.999, 7.249, 10.903], [3.171, 8.612, 10.768], [5.882, 6.712, 7.274], [0.87, 6.326, 16.441], [5.178, 7.735, 11.963], [7.163, 10.243, 10.079], [1.796, 0.036, 7.577], [5.55, 1.588, 6.156], [4.544, 6.226, 8.032], [10.388, 5.933, 11.926], [3.195, 3.532, 8.124], [9.151, 6.568, 9.594], [1.628, 2.521, 12.724], [1.339, 5.405, 15.176], [9.267, 0.032, 15.115], [1.057, 1.199, 8.472], [6.973, 10.341, 8.483], [4.412, 6.795, 5.147], [4.245, 4.676, 7.649], [9.366, 8.758, 5.295], [4.045, 2.17, 8.232], [2.927, 2.123, 18.96], [7.913, 9.271, 5.875], [8.308, 4.665, 6.052], [7.144, 5.593, 5.248], [2.264, 9.379, 8.622], [3.177, 6.066, 11.59], [2.872, 6.86, 5.867], [5.365, 10.351, 8.125], [4.723, 6.601, 9.598], [7.734, 9.245, 7.524], [5.211, 0.486, 19.73], [6.051, 6.814, 5.662], [0.934, 10.256, 10.684], [7.751, 3.126, 6.026], [9.888, 7.149, 10.91], [0.77, 7.74, 10.315], [1.433, 5.576, 17.758], [4.889, 4.262, 17.803], [1.903, 3.441, 7.111], [8.519, 3.895, 11.649], [0.908, 4.65, 6.588], [0.479, 3.714, 12.905], [5.506, 0.372, 18.032], [0.64, 10.018, 6.606], [0.274, 8.526, 6.115], [4.538, 0.976, 7.274], [0.742, 1.278, 10.09], [1.712, 7.989, 5.477], [8.318, 2.196, 14.05], [9.736, 6.203, 16.501], [2.014, 5.808, 21.942], [4.932, 6.052, 19.034], [9.988, 2.313, 21.735], [0.251, 1.898, 17.551], [2.015, 9.309, 21.944], [4.6, 2.88, 19.496], [8.008, 5.618, 19.943], [6.899, 10.238, 14.07], [6.76, 3.661, 17.08], [7.4, 5.527, 17.793], [3.481, 9.307, 23.342], [6.145, 0.564, 22.24], [7.26, 2.316, 21.942], [4.733, 5.814, 21.758], [6.145, 7.562, 22.24], [8.666, 1.145, 19.162], [4.776, 0.561, 23.714], [0.691, 0.619, 20.163], [7.591, 4.064, 23.759], [6.415, 8.91, 15.512], [1.489, 7.799, 16.309], [5.958, 2.054, 18.089], [7.258, 9.314, 21.945], [2.994, 3.278, 13.081], [3.481, 2.307, 23.342], [8.738, 2.312, 23.323], [10.03, 7.563, 23.689], [7.59, 0.565, 23.758], [9.986, 5.812, 21.735], [3.48, 5.808, 23.34], [4.732, 9.313, 21.759], [6.529, 7.527, 13.994], [2.323, 1.533, 17.166], [2.333, 7.557, 23.758], [2.234, 9.49, 18.734], [2.333, 4.058, 23.758], [4.776, 7.559, 23.715], [0.901, 0.558, 22.223], [1.738, 2.043, 11.174], [0.279, 9.307, 19.434], [0.901, 4.057, 22.22], [9.913, 9.575, 17.752], [2.332, 0.557, 23.763], [8.811, 0.678, 17.299], [8.738, 5.811, 23.322], [10.155, 2.424, 19.545], [2.435, 3.116, 16.095], [10.031, 4.059, 23.691], [8.426, 2.659, 16.617], [10.028, 0.562, 23.69], [4.776, 4.061, 23.716], [0.914, 4.058, 20.155], [4.734, 2.314, 21.759], [4.152, 0.531, 17.116], [3.558, 4.681, 19.782], [3.868, 9.235, 19.853], [0.893, 7.504, 20.145], [2.015, 2.306, 21.944], [1.873, 5.729, 19.653], [0.9, 7.559, 22.22], [8.737, 9.312, 23.322], [3.237, 8.807, 16.815], [7.26, 5.813, 21.943], [6.205, 4.336, 20.087], [8.864, 3.946, 19.497], [7.591, 7.562, 23.757], [6.145, 4.063, 22.241], [9.986, 9.312, 21.735], [6.127, 2.605, 11.838], [9.004, 7.061, 18.908], [6.356, 7.116, 20.048], [0.786, 9.878, 14.462], [7.936, 1.826, 10.945], [7.002, 3.796, 13.417], [10.359, 3.281, 15.294], [4.228, 3.845, 11.331], [4.003, 6.332, 14.198], [3.512, 7.29, 19.843], [7.16, 9.076, 12.009], [1.038, 1.45, 13.794], [6.835, 10.427, 17.089], [1.88, 6.373, 13.264], [8.995, 4.795, 14.006], [7.662, 7.84, 16.601], [5.912, 4.036, 15.368], [1.332, 8.275, 13.354], [4.941, 9.078, 18.212], [4.518, 8.878, 15.367], [2.009, 10.327, 16.055], [3.792, 4.872, 15.948], [4.054, 6.691, 17.253]]}, "notes_on_the_results": {"known_limit": "Where our DFT code holds a lanthanide's 4f shell in the core, it uses pslibrary's PAW files with an added f projector. That projector was set by agreement with VASP, so a repeat in VASP isn't wholly independent. "}, "run_times": ["melt and quench of 2 cells with the learned potential PET-MAD, 64 runs (164 atoms): 2,552 to 5,030 s each on 4 vCPUs (AMD EPYC, Intel Xeon).", "r²SCAN relaxation in our DFT code, 128 runs (164 atoms): 147 to 1,136 s each on 16 vCPUs (AMD EPYC, Intel Xeon).", "HSE06 single point in our DFT code, 4 runs (164 atoms): 464 to 1,301 s each on 16 vCPUs (AMD EPYC, Intel Xeon)."]}